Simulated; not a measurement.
{"formula": "CsSbPo2", "space_group": "P2_1/c", "property": "point defect", "of": {"defect": "interstitial Cs"}, "method": {"name": "HSE06 supercell at one k-point, with the atoms held where r²SCAN+rVV10 left them after a search in PBEsol, and corrected for its size", "program": "VASP 6.6.1, with our DFT code for the band gap and the permittivities, and pydefect 0.10.1 for the correction", "known_error": "This sort of defect wasn't checked systematically, but donors' levels deeper than 0.1 eV were 0.3 eV from measured ones on average, and anion vacancies' 0.5 eV."}, "notes": ["Charges from +1 to −1 were calculated, in a supercell of 48 atoms whose images lie 11.1 Å apart. There, at one mean-value k-point, away from Γ, VASP relaxed seven defect structures with PBEsol, and then, with r²SCAN+rVV10, the best at each charge that the defect held. A relaxation stops, often at its first step in the second functional, once it is predicted to gain under 4 meV more in the first or 8 meV in the second, and that gain is counted. One that runs out of steps may have up to 50 meV left. The size correction (after Kumagai and Oba) uses a static permittivity of 10 to 34 by axis.", "Only its likeliest places were calculated, so a lower one may have been missed. Only the nearest neighbours are listed, so longer bonds may be left out.", "A shallow level's depth isn't the hybrid's own, since the model takes its mass and permittivity from the study in r²SCAN.", "The remaining notes are on the crystal's structure and ground state.", "Rough estimates, from structures that learned potentials relaxed, put some other structures of this formula higher, and DFT didn't calculate them.", "Nearly all the compounds of Po from which the hull is built are copies of like elements' compounds, so a missing competing phase is likelier than usual.", "The ground state's band edges weren't searched for again with spin–orbit coupling, so its gap with that may be too wide. The ground state's two gaps alone don't show whether spin–orbit coupling has inverted the bands.", "Without spin–orbit coupling, the gap in r²SCAN+rVV10 of a compound of Pb, Bi or Po can be far wider than the real one, as it is in PbTe and Bi₂Te₃.", "With spin–orbit coupling a gap in r²SCAN+rVV10 is usually too narrow, unless the bands are inverted, so it needn't be nearer the real one than the gap without."], "caution": "Some of these results are doubtful; see the notes after them.", "values": {"host_band_gap_eV": 0.75, "stable_charges": [1, 0], "transition_levels": [{"charges": "+1/0", "above_valence_band_eV": 0.75, "below_conduction_band_eV": 0.0, "kind": "shallow donor"}]}, "structure": {"cell": {"a": 7.769, "b": 11.117, "c": 8.245, "beta": 103.47}, "sites": [["Cs", "4e", 0.1905, 0.0479, 0.2784], ["Sb", "4e", 0.4099, 0.6716, 0.3715], ["Po", "4e", 0.1449, 0.7564, 0.5354], ["Po", "4e", 0.3229, 0.0782, 0.7883]], "relaxed_in": "r²SCAN+rVV10", "starting_structure": "a guess, made by putting other elements into another crystal's structure, with its cell estimated from like compounds, by learned potentials and a fit to DFT's volumes"}, "ground_state": {"method": "r²SCAN+rVV10", "program": "our DFT code", "energy_above_hull_meV_per_atom": 20, "magnetic_order": "none"}, "notes_on_the_results": {"notes": ["VASP then ran HSE06 on four of the defect's structures and on the perfect cell, with the atoms held. Those are the states that were stable in r²SCAN or might become so, and the hybrid hasn't tested any other charge. The valence-band top is the perfect cell's highest level, moved by r²SCAN's step from its k-point to the true top, and the gap of 0.7 eV is HSE06's by our DFT code. These values leave out spin–orbit coupling, which narrows the ground state's gap by 0.19 eV.", "As the Fermi level rises through the gap, the defect's charge goes from +1 to 0. (+1/0) is shallow: no deeper state of its electron was found, and a hydrogen-like model with a calculated band mass of 0.21 free-electron masses binds it by under 0.01 eV. No negative state was found to be stable in the gap (though the crossing (+1/−1) lies only 0.17 eV inside the conduction band).", "Counting from the valence-band top, the study from r²SCAN+rVV10's energies, in the same gap, has (+1/0) shallow, under 0.01 eV from the conduction-band bottom by a hydrogen-like model.", "At a charge of +1, it has 3 Sb at 3.47 to 3.95 Å, 5 Po at 3.56 to 4.22 Å and 2 Cs at 3.58 to 3.80 Å, and one Po atom has moved 1.2 Å away from it.", "At a charge of −1 at least one starting structure didn't settle, or rearranged the whole cell, and is left out.", "These further numbers aren't settled. Another state at a charge of 0 isn't counted, since a carrier has a wide orbital, which in so small a cell gains too much by exchange with itself. If it is counted, then by HSE06's own states, at +1, 0 and −1, (+1/0) lies 0.32 eV inside the conduction band. The energy of so spread an electron depends on the cell. At its one k-point, the perfect crystal's lowest empty level lies 0.59 eV above the conduction-band bottom, and the electron gains up to 0.06 eV by exchange with itself."]}, "run_times": {"this_property": ["Our DFT code, r²SCAN single point (16 atoms, 12 k-points): 47 s on 4 vCPUs (Intel Xeon).", "Our DFT code, r²SCAN single point (16 atoms, 60 k-points): 35 s on 16 vCPUs (Intel Xeon).", "Our DFT code, r²SCAN single point with band energies, 3 runs (16 atoms, 45 k-points): from 19 s (bands at 4 k-points) to 62 s (bands at 100 k-points) on 16 vCPUs (Intel Xeon), summing to 2.1 min.", "Our DFT code, HSE06 single point with band energies (16 atoms, 20 k-points, bands at 5 k-points): 4.0 min on 32 vCPUs (AMD EPYC).", "Our DFT code, r²SCAN DFPT Γ-point phonons, permittivity and Born charges with their ground state (16 atoms, 60 k-points): 2.4 h on 16 vCPUs (Intel Xeon).", "pydefect, finite-size charge corrections, 9 runs: 2 to 3 s each on 4 vCPUs (AMD EPYC), summing to 25 s.", "Its runs, timed or not, include those on the perfect crystal, and the semilocal search for the defect's structures."]}}